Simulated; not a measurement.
{"formula": "Rb2Pd3US6", "space_group": "Fmmm", "property": "refractive index and optical absorption", "method": {"name": "r²SCAN by independent particles, moved to HSE06's gap, without excitons, local fields, phonons or spin–orbit coupling", "program": "dft", "known_error": "We have no test on magnets, and in our tests on 54 other crystals with direct gaps over 1.2 eV, it missed the refractive index measured below the gap by 3% on average."}, "notes": ["Spin–orbit coupling, which is left out, splits a partly filled f shell, and may change the gap and this spectrum markedly.", "The onsets share the error of HSE06's gap. We have no test on such magnets, and in our tests on four magnetic dioxides of actinides HSE06 missed the measured gap by 0.3 eV on average.", "Coordinates of k are in the reciprocal axes of the conventional cell.", "The remaining notes are on the crystal's structure and ground state.", "A partly filled 5f shell has several states in r²SCAN, and a calculation can end in one that is up to 0.1 eV per atom above the lowest, with another gap and another ranking of the magnetic orders.", "The ground state's moments on uranium are the spins alone, without the orbital moments that spin–orbit coupling brings. The real moments on uranium, and their order, may be quite different, or they may vanish.", "r²SCAN puts the filled 5f levels of uranium too high and the empty ones too low, so the real gap may be much wider than r²SCAN's.", "r²SCAN can choose the wrong magnetic order, or give one to a crystal that really has none."], "caution": "Some of these results are doubtful; see the notes after them.", "values": {"refractive_index_at_long_wavelengths": 2.5, "electronic_permittivity": 6.24, "refractive_index_at_589_nm": 2.37, "refractive_index_at_589_nm_by_polarisation": {"along a": 2.33, "along b": 2.43, "along c": 2.37}, "birefringence_at_long_wavelengths": 0.274, "birefringence_at_589_nm": 0.099, "abbe_number": null, "onset_of_direct_absorption_at_1_per_μm_eV": 1.79, "onset_above_band_gap_eV": 0.11, "onset_of_direct_absorption_at_10_per_μm_eV": 1.82, "direct_absorption_at_589_nm_per_μm": 4.0, "efficiency_of_an_ideal_solar_cell_0.5_μm_thick_by_direct_absorption_percent": 22.5}, "structure": {"cell": {"a": 9.806, "b": 14.679, "c": 16.954}, "sites": [["Rb", "8f", 0.25, 0.25, 0.25], ["Rb", "8h", 0, 0.2022, 0], ["Pd", "8g", 0.3235, 0, 0], ["Pd", "16n", 0.1613, 0, 0.1582], ["U", "8i", 0, 0, 0.3326], ["S", "16m", 0, 0.109, 0.2006], ["S", "32p", 0.1922, 0.1099, 0.3992]], "relaxed_in": "r²SCAN", "starting_structure": "a measured one from the Crystallography Open Database"}, "ground_state": {"method": "r²SCAN", "program": "dft", "energy_above_hull_meV_per_atom": 0, "magnetic_order": "ferromagnetic", "kind_of_order_is_decided_in_this_method": false}, "notes_on_the_results": {"notes": ["Every transition is moved up by 1.50 eV, which makes the least direct gap 1.79 eV, as in HSE06. The band gap in HSE06 is 1.69 eV, and without phonons nothing is absorbed between the two.", "The transition across r²SCAN's least direct gap, at a point near k = (0.36, 0, 0.95), is weak: its Kane energy 2|p|²/m is 0.03 eV, as a mean over polarisations (0.06 along a, 0.00 along b and 0.04 along c). That is summed over the 2 transitions within about 0.03 eV of the lowest. The first transition at that point whose mean Kane energy is 1 eV or more lies 1.67 eV higher. But absorption is strong just above that gap, so the transition across the least direct gap doesn't describe the edge.", "Some polarisation reaches 1 per μm at 1.79 eV, and at 1.98 eV all of them do, a spread of 0.18 eV. By axis, it is first reached at 1.79 eV along a, 1.98 eV along b and 1.79 eV along c.", "Up to 9 eV, the mean ε₂, smoothed by 0.1 eV, has peaks of 2.3 at 1.9 eV, 7.1 at 4.4 eV and 7.5 at 5.1 eV.", "Light of 589 nm lies above the direct gap, so the index there is the real part of a complex one, which we haven't tested and which can change fast with the wavelength. The mean index doesn't rise from 656 nm to 486, where it is 2.66 and 2.51, so it has no Abbe number.", "Sunlight (AM1.5G) offers 22.9 mA/cm² above the band gap of 1.69 eV, of which a film 500 nm thick on a mirror, with no reflection at its front, absorbs 17.7 by direct transitions. With only the radiative loss of a perfect absorber with that gap, a film's efficiency would be 22.5%. That is as uncertain as the absorption near the edge.", "The shift exceeds the gap that it corrects, so the strength of the absorption near the edge is uncertain. Where that absorption is strong, the index is uncertain too, even at long wavelengths. In a magnet one shift for all transitions is crude, and those within an ion's own shell, which colour many such crystals, are missing. With uranium, spin–orbit coupling could lower the edge by anything from almost nothing to about 1.2 eV, and no value from this spectrum is corrected for that. If p, d or f levels of uranium form a band edge, spin–orbit coupling mixes them, which can brighten a weak or forbidden transition, though not one that parity forbids, and can shrink the spread between polarisations. r²SCAN misplaces the f levels of uranium, so the transitions from or to them are unreliable.", "The remaining notes are on the crystal's structure and ground state.", "The magnetic order is undecided, since the lowest states are too close to rank with confidence."]}, "run_times": {"this_property": ["HSE06 single point with band energies, 2 runs (24 atoms, 3×3×3 k-mesh, bands at 7 k-points, spin-polarised): 12 min each on 32 vCPUs (AMD EPYC).", "PBEsol+U single point, 2 runs (24 atoms, 4 k-points, spin-polarised): 21 to 29 s each on 4 vCPUs (AMD EPYC).", "PBEsol+U search for the lowest filling of the orbitals (24 atoms, 4 k-points, spin-polarised, light settings): 9.4 min on 4 vCPUs (AMD EPYC).", "r²SCAN single point with independent-particle optics, 2 runs (24 atoms, 96 k-points, spin-polarised): 1.9 min (1 k-point for the optics, 85 empty bands) and 31 min (165 empty bands, k·p interpolation between the k-points) on 16 vCPUs (AMD EPYC).", "Together these used 22 vCPU-hours."]}}